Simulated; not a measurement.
{"formula": "Sc4Pd15In", "space_group": "P4/mmm", "property": "electric field gradients and quadrupole couplings", "method": {"name": "r²SCAN", "program": "our DFT code", "known_error": "In our tests on 74 crystals, 83 quadrupole couplings of various elements lay typically 10% from the measured ones, and within 25% four times in five, though small ones can be far off."}, "notes": ["The gradients are for atoms at rest. Vzz is the tensor's principal value of largest size. A coupling is the size of eQVzz/h, for the isotope's tabulated quadrupole moment Q (Stone, IAEA, INDC(NDS)-0833, 2021). A site's number counts its element's sites in the structure's order.", "Spin–orbit coupling is left out, which can move the gradients at and beside In. In our tests it moved some heavy elements' by next to nothing, and Bi's in Bi₂Se₃ by over half."], "caution": "Some of these results are doubtful; see the notes after them.", "structure": {"cell": {"a": 3.975, "c": 19.938}, "sites": [["Sc", "2g", 0, 0, 0.2005], ["Sc", "2g", 0, 0, 0.4006], ["Pd", "1c", 0.5, 0.5, 0], ["Pd", "2e", 0, 0.5, 0.5], ["Pd", "2h", 0.5, 0.5, 0.2015], ["Pd", "2h", 0.5, 0.5, 0.4002], ["Pd", "4i", 0, 0.5, 0.1019], ["Pd", "4i", 0, 0.5, 0.301], ["In", "1a", 0, 0, 0]], "relaxed_in": "r²SCAN", "starting_structure": "a guess, made by putting other elements into another crystal's structure, and relaxing or resizing it with learned potentials"}, "values": {"sites": {"Sc1": {"Vzz_1e21_V_per_m2": -0.04}, "Sc2": {"Vzz_1e21_V_per_m2": -0.02}, "Pd1": {"Vzz_1e21_V_per_m2": -5.06, "asymmetry": 0.0, "isotope": "105Pd", "quadrupole_coupling_size_MHz": 80.7, "highest_NQR_line_MHz": 24.2}, "Pd2": {"Vzz_1e21_V_per_m2": -8.1, "asymmetry": 0.01, "isotope": "105Pd", "quadrupole_coupling_size_MHz": 129, "highest_NQR_line_MHz": 38.8}, "Pd3": {"Vzz_1e21_V_per_m2": -9.07, "asymmetry": 0.0, "isotope": "105Pd", "quadrupole_coupling_size_MHz": 145, "highest_NQR_line_MHz": 43.4}, "Pd4": {"Vzz_1e21_V_per_m2": -8.04, "asymmetry": 0.0, "isotope": "105Pd", "quadrupole_coupling_size_MHz": 128, "highest_NQR_line_MHz": 38.5}, "Pd5": {"Vzz_1e21_V_per_m2": -6.08, "asymmetry": 0.14, "isotope": "105Pd", "quadrupole_coupling_size_MHz": 97.0, "highest_NQR_line_MHz": 29.0}, "Pd6": {"Vzz_1e21_V_per_m2": -8.17, "asymmetry": 0.08, "isotope": "105Pd", "quadrupole_coupling_size_MHz": 130, "highest_NQR_line_MHz": 39.1}, "In": {"Vzz_1e21_V_per_m2": 0.24, "asymmetry": 0.0, "Vzz_axis": "along c", "isotope": "115In", "quadrupole_coupling_size_MHz": 4.41, "highest_NQR_line_MHz": 0.735}}}, "ground_state": {"method": "r²SCAN", "program": "our DFT code", "energy_above_hull_meV_per_atom": 3, "magnetic_order": "none"}, "notes_on_the_results": {"notes": ["By Löwdin's projections, In's p orbital along the axis of Vzz holds 0.70 electrons, and the two across it 0.65 each on average. These counts move charge from anions to cations, so they compare only between sites with like neighbours, and to about 0.03 electron. In our tests an imbalance of under 0.2 electron followed the gradient poorly.", "The gradient at Pd1, Pd2, Pd3, Pd4, Pd5 and Pd6 is what is left of large parts that cancel. In our repeats of gradients over 0.3 × 10²¹ V/m² that passed our other checks, our DFT code's and VASP's sizes differed by over a quarter at 3 of 36 sites of Pd and 12 of 55 of Pt.", "At Sc1, Sc2, Pd1, Pd2, Pd3, Pd4, Pd5 and Pd6, a coarser mesh of k-points may change the gradient by up to a quarter, or by 0.04 × 10²¹ V/m² where it is small.", "At Sc1 the asymmetry comes out as 0.00, and 45Sc's coupling and highest NQR line as 0.211 and 0.045 MHz. Only Vzz is given as a value, and it shows only that the gradient is near zero, since in a metal so small a one may be mostly the k-mesh's noise.", "At Sc2 the asymmetry comes out as 0.00, and 45Sc's coupling and highest NQR line as 0.087 and 0.019 MHz. Only Vzz is given as a value, and it shows only that the gradient is near zero, since in a metal so small a one may be mostly the k-mesh's noise."]}, "run_times": {"this_property": ["Our DFT code, r²SCAN single point with electric field gradients, 2 runs (20 atoms): 13 s (324 k-points) and 29 s (576 k-points) on 16 vCPUs.", "Our DFT code, r²SCAN single point (20 atoms, 676 k-points): 37 s on 16 vCPUs (AMD EPYC).", "Together these used 21 vCPU-minutes."]}}